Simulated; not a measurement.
{"material": "amorphous Zr₇₉Si₂₁", "nominal_atomic_percent": {"Si": 21.0, "Zr": 79.0}, "how_its_cells_were_made": "The learned potential PET-MAD-S 1.6 cooled 6 melts of about 100 atoms (starting temperature 2400 to 2600 K) at 26 to 28 K/ps, with its pressure corrected to DFT's, to 45% of their starting temperature, and then to 300 K in a few ps. VASP, in r²SCAN at one k-point, without spin, then relaxed each glass's atoms and volume at 0 K. So fast a quench leaves more disorder than a real glass has, and the composition may really crystallise or unmix.", "cell": "Number 6 of 6. One cell's values scatter about the glass's.", "atoms_in_the_cell": {"Si": 21, "Zr": 79}, "structure": {"method": "A learned potential's quench, relaxed in r²SCAN by VASP.", "cubic_cell_side_angstrom": 12.847, "positions_angstrom": {"Si": [[12.76, 0.1, 4.34], [10.61, 9.29, 0.86], [6.8, 9.65, 9.66], [3.56, 0.17, 10.88], [3.69, 5.22, 0.85], [2.75, 11.4, 7.24], [7.93, 2.11, 4.57], [5.58, 8.78, 2.25], [3.7, 8.1, 11.14], [7.76, 4.34, 9.6], [4.47, 11.98, 5.37], [10.21, 0.9, 7.64], [11.6, 10.66, 9.38], [11.94, 8.92, 5.26], [12.06, 6.13, 11.76], [2.19, 7.71, 9.28], [1.31, 10.02, 1.91], [1.95, 5.3, 4.57], [10.57, 7.14, 10.13], [9.36, 12.37, 11.23], [6.57, 0.85, 8.38]], "Zr": [[3.82, 0.82, 8.21], [10.02, 4.29, 4.49], [3.81, 10.3, 9.56], [2.67, 10.81, 12.45], [5.78, 0.78, 3.19], [8.31, 8.83, 2.29], [7.47, 1.05, 0.14], [3.27, 7.99, 0.93], [0.12, 8.7, 10.73], [8.17, 4.08, 12.35], [5.94, 11.27, 1.07], [1.38, 8.04, 3.85], [10.67, 1.69, 12.38], [2.88, 4.99, 9.06], [4.12, 6.55, 3.36], [12.38, 6.11, 5.81], [8.94, 2.59, 2.12], [12.83, 5.98, 8.98], [3.33, 3.21, 11.65], [11.63, 10.68, 2.99], [0.29, 3.05, 4.0], [8.3, 2.94, 7.13], [0.21, 3.59, 11.26], [12.13, 11.32, 12.51], [11.28, 4.44, 1.08], [11.57, 0.98, 2.03], [7.74, 8.67, 7.33], [10.77, 8.53, 7.84], [9.13, 11.5, 0.87], [11.76, 3.25, 7.72], [5.8, 11.12, 7.57], [1.07, 0.75, 12.18], [5.77, 2.08, 10.93], [5.35, 3.52, 8.56], [6.4, 12.05, 10.77], [2.04, 3.4, 6.57], [5.74, 3.44, 1.09], [0.86, 9.42, 7.58], [8.93, 11.43, 8.66], [0.66, 0.64, 6.97], [6.23, 8.79, 12.16], [10.37, 4.37, 10.5], [5.27, 5.57, 11.25], [1.17, 5.59, 2.01], [8.84, 12.54, 3.39], [1.54, 12.68, 2.08], [6.6, 4.43, 4.1], [9.28, 10.02, 5.11], [3.76, 10.7, 2.96], [8.67, 1.73, 9.92], [9.88, 5.59, 7.78], [1.47, 10.84, 4.88], [6.38, 6.45, 1.11], [1.28, 11.81, 9.7], [1.44, 2.82, 1.19], [0.06, 7.99, 0.72], [7.84, 7.0, 10.09], [9.32, 7.07, 5.29], [1.93, 6.06, 11.69], [11.43, 11.43, 6.58], [11.64, 0.61, 9.86], [9.44, 9.6, 11.06], [10.57, 1.46, 5.08], [9.56, 6.97, 12.75], [4.44, 5.04, 5.94], [6.53, 10.64, 4.16], [4.04, 9.21, 5.85], [6.95, 5.72, 7.25], [6.48, 7.61, 4.7], [2.65, 0.93, 4.66], [1.45, 2.16, 9.3], [8.71, 5.69, 2.42], [4.98, 7.63, 8.6], [5.46, 1.86, 5.91], [11.2, 7.24, 2.89], [8.04, 12.73, 6.16], [3.58, 3.41, 3.28], [2.33, 6.93, 6.72], [4.12, 0.81, 0.67]]}}, "density": {"method": "The volume that VASP's r²SCAN gave after the learned potential's quench.", "known_error": "Against 31 measured amorphous metals it was 3% high on average, and its root-mean-square error in a change was 9%.", "g_per_cm3": 6.11}, "resistivity": {"method": "Calculated by the Kubo–Greenwood formula, in r²SCAN without spin, by our plane-wave PAW DFT code, at 500 eV on a shifted 3×3×3 mesh. The formula's delta function is broadened to a half-width of 0.1 eV at 1/e of its height. The conductivity is averaged over the axes. The structure is VASP's relaxed one, with no thermal motion, so the temperature enters only by the Fermi function. Spin–orbit coupling, localisation beyond the cell, and a real sample's impurities, voids and surfaces are left out.", "known_error": "It narrowly missed our bar on 93 measured amorphous metals with under 40% of Mn, Fe and Co. It was about 10% low on average, and the root-mean-square error of the logarithm was 26% (32% among films), against 53% for one constant. By a split made afterwards, the 71 that are based on transition metals give 21% against 28%, with 83% of clearly different pairs in the right order, where our bar is 85%. All ten that measure over 300 µΩ cm came out at 0.4 to 0.7 of that. Only one of the 93 held nitrogen, and none was a boride or phosphide of an early transition metal.", "at_300_k_microohm_cm": 196.0, "at_other_broadenings_microohm_cm": {"0.05 eV": 201.0, "0.2 eV": 180.0, "0.4 eV": 169.0}, "notes_on_the_results": {"cautions": ["Among the checked alloys that were calculated at 100 to 200 µΩ cm, one constant did as well as this method (22%), so a small difference from another such alloy may not be real."]}}, "density_of_states": {"method": "Our sums over the same levels, in r²SCAN without spin, by our plane-wave PAW DFT code, each broadened by exp(−x²/s²) with s = 0.15 eV, and counting both spins.", "known_error": "It wasn't checked against measurements. A measured Sommerfeld coefficient is larger than the bare one, by the electrons' coupling to vibrations and spins.", "at_the_fermi_level_per_ev_and_atom": 0.88}, "run_times": ["r²SCAN ground state and Kubo–Greenwood sums in our DFT code (100 atoms): 281 s on 16 vCPUs (AMD EPYC)."]}